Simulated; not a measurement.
{"formula": "Cs2Pd2UTe4", "space_group": "C2/m", "property": "electric field gradients and quadrupole couplings", "method": {"name": "r²SCAN+rVV10", "program": "our DFT code", "known_error": "In our tests on 74 crystals, none a known magnet or with a U, 83 quadrupole couplings lay typically 10% from the measured ones, but small ones can be far off, and in four salts with nearly degenerate d orbitals Fe's Mössbauer splittings were mostly 1.6 to 3 times too large."}, "notes": ["The gradients are for atoms at rest. Vzz is the tensor's principal value of largest size. A coupling is the size of eQVzz/h, for the isotope's tabulated quadrupole moment Q (Stone, IAEA, INDC(NDS)-0833, 2021). A site's number counts its element's sites in the structure's order.", "Spin–orbit coupling is left out, which can move the gradients at and beside U and Te. In our tests it moved some heavy elements' by next to nothing, and Bi's in Bi₂Se₃ by over half.", "The gradient at Pd is what is left of large parts that cancel. In our repeats of gradients over 0.3 × 10²¹ V/m² that passed our other checks, our DFT code's and VASP's sizes differed by over a quarter at 3 of 36 sites of Pd and 12 of 55 of Pt.", "The gradients are those of the magnetic state, whose order, uneven filling of the orbitals or slight distortion can give a site a gradient or an asymmetry that the structure's symmetry forbids. Where it makes a site's atoms differ, the largest is given. An NQR line leaves out the hyperfine field of that order, which would split it.", "The remaining notes are on the crystal's structure and ground state.", "A partly filled 5f shell has several states in r²SCAN, and a calculation can end in one that is up to 0.1 eV per atom above the lowest, with another gap and another ranking of the magnetic orders. In our tests, r²SCAN's volumes for metals with moments on uranium ran from 4% too small to 7% too large.", "DFT can miss strong correlation in the 5f bands of uranium, so the real states at the Fermi level may be quite different.", "r²SCAN+rVV10 can give a metal moments that are too large, or that the real one lacks, and can choose the wrong order."], "caution": "Some of these results are doubtful; see the notes after them.", "structure": {"cell": {"a": 15.635, "b": 4.312, "c": 9.086, "beta": 106.52}, "sites": [["Cs", "4i", 0.1368, 0, 0.5596], ["Pd", "4i", 0.322, 0, 0.0119], ["U", "2a", 0, 0, 0], ["Te", "4i", 0.1975, 0, 0.1678], ["Te", "4i", 0.484, 0, 0.2316]], "relaxed_in": "r²SCAN+rVV10", "starting_structure": "a calculated one from the Alexandria database"}, "values": {"sites": {"Cs": {"Vzz_1e21_V_per_m2": -7.98, "asymmetry": 0.09, "Vzz_axis": "at 48° to its shortest bond (to Te)", "isotope": "133Cs", "quadrupole_coupling_size_MHz": 0.662, "highest_NQR_line_MHz": 0.142}, "Pd": {"Vzz_1e21_V_per_m2": 6.24, "asymmetry": 0.87, "isotope": "105Pd", "quadrupole_coupling_size_MHz": 99.6, "highest_NQR_line_MHz": 26.9}, "U": {"Vzz_1e21_V_per_m2": null}, "Te1": {"Vzz_1e21_V_per_m2": -29.0, "asymmetry": 0.26}, "Te2": {"Vzz_1e21_V_per_m2": 13.3, "asymmetry": 0.27}}}, "ground_state": {"method": "r²SCAN+rVV10", "program": "our DFT code", "energy_above_hull_meV_per_atom": 28, "magnetic_order": "antiferromagnetic"}, "notes_on_the_results": {"notes": ["In 10²¹ V/m², Vzz comes out as +6.85 (asymmetry 0.27) at U. That isn't given as a value, since the f shell may be partly filled, and this calculation can't be relied on for which of its orbitals are filled.", "At Pd, Te1 and Te2, a coarser mesh of k-points may change the gradient by up to a quarter, or by 0.04 × 10²¹ V/m² where it is small.", "Where the asymmetry is near 1, Vzz's sign and axis say little.", "The remaining notes are on the crystal's structure and ground state.", "The ground state's moments on uranium are the spins alone, without the orbital moments that spin–orbit coupling brings. The real moments on uranium, and their order, may be quite different, and in many such metals they vanish."]}, "run_times": {"this_property": ["Our DFT code, r²SCAN+rVV10 single point with electric field gradients, 2 runs (18 atoms, spin-polarised): 2.6 min (180 k-points) and 3.1 min (364 k-points) on 16 vCPUs (Intel Xeon)."]}}